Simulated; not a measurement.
{"formula": "HfSnF6", "space_group": "P2/c", "property": "refractive index and optical absorption", "method": {"name": "r²SCAN+rVV10 by independent particles, moved to HSE06's gap, without excitons, local fields, phonons or spin–orbit coupling", "program": "dft", "known_error": "In our tests on 54 crystals with direct gaps over 1.2 eV, it missed the refractive index measured below the gap by 3% on average, while Abbe numbers were about a quarter too high, and absorption near the edge was often only half the measured."}, "notes": ["Local fields would lower the index and the absorption most for light polarised perpendicular to its layers. In our tests on four layered semiconductors, that index less the one within the layers was 0.2 to 0.6 too high, so a large birefringence may be half the real one, and a small one many times too small or of the wrong sign.", "The onsets rest on HSE06's gap, which is too narrow in such halides, and leave out excitons, which lower a real edge and so take back part of that error. In our tests on five, that gap lay from 1.5 eV under the measured edge of absorption to 0.3 above it.", "Coordinates of k are in the reciprocal axes of the conventional cell.", "The remaining notes are on the crystal's structure and ground state.", "The gap of a halide in r²SCAN+rVV10 is typically 25 to 35% too narrow, by our tests."], "caution": "The crystal's structure or ground state is in some doubt; see the notes after the results.", "values": {"refractive_index_at_long_wavelengths": 1.74, "electronic_permittivity": 3.01, "refractive_index_at_589_nm": 1.76, "refractive_index_at_589_nm_by_polarisation": {"along b": 1.73, "nearly perpendicular to the bc plane": 1.76, "at 3° from c": 1.8}, "birefringence_at_long_wavelengths": 0.057, "birefringence_at_589_nm": 0.068, "abbe_number": 37, "onset_of_direct_absorption_at_1_per_μm_eV": 5.19, "onset_above_band_gap_eV": 0.0, "onset_of_direct_absorption_at_10_per_μm_eV": 5.42, "direct_absorption_at_589_nm_per_μm": 0, "efficiency_of_an_ideal_solar_cell_0.5_μm_thick_by_direct_absorption_percent": 0.0}, "structure": {"cell": {"a": 6.585, "b": 5.128, "c": 7.276, "beta": 119.88}, "sites": [["Hf", "2e", 0, 0.0206, 0.25], ["Sn", "2f", 0.5, 0.5297, 0.25], ["F", "4g", 0.1072, 0.1939, 0.0266], ["F", "4g", 0.2343, 0.3066, 0.4151], ["F", "4g", 0.3067, 0.1682, 0.81]], "relaxed_in": "r²SCAN+rVV10", "starting_structure": "a guess, made by putting other elements into another crystal's structure, and relaxing or resizing it with learned potentials"}, "ground_state": {"method": "r²SCAN+rVV10", "program": "dft", "energy_above_hull_meV_per_atom": 0, "magnetic_order": "none"}, "notes_on_the_results": {"notes": ["Every transition is moved up by 0.77 eV, which makes the least direct gap 5.19 eV, as in HSE06. That is also its band gap.", "The transition across r²SCAN+rVV10's least direct gap, at the zone-boundary point k = (0.5, 0.5, 0), is allowed: its Kane energy 2|p|²/m is 2.33 eV, as a mean over polarisations.", "Some polarisation reaches 1 per μm at 5.19 eV, and at 6.20 eV all of them do, a spread of 1.01 eV. The first polarisation lies along c and the last along b, 90° apart.", "Up to 12 eV, the mean ε₂, smoothed by 0.1 eV, has peaks of 1.8 at 5.6 eV, 4.6 at 7.3 eV and 3.1 at 10.3 eV.", "The remaining notes are on the crystal's structure and ground state.", "Learned potentials relaxed some other structures of this formula and put them higher, and DFT didn't calculate them, so one may still be lower."]}, "run_times": {"this_property": ["HSE06 single point with band energies (16 atoms, 30 k-points, bands at 6 k-points): 16 s on 16 vCPUs (AMD EPYC).", "r²SCAN+rVV10 single point with independent-particle optics (16 atoms, 100 k-points, 50-point k-mesh for the optics, 139 bands, k·p interpolation between the k-points): 72 s on 4 vCPUs (AMD EPYC).", "r²SCAN+rVV10 single point with independent-particle optics (16 atoms, 100 k-points, 1 k-point for the optics, 38 empty bands): 35 s on 4 vCPUs (AMD EPYC).", "Together these used 11 vCPU-minutes."]}}